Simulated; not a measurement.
{"formula": "Gd5Bi3", "space_group": "Pnma", "property": "orbital make-up of the electronic states", "method": {"name": "r²SCAN+rVV10, with Löwdin's projections of the states", "program": "our DFT code", "known_error": "In our tests on 61 crystals, our DFT code and VASP agreed within 0.05 eV on a centre and 1 point on a share nine times in ten, but another choice of orbitals often changes a share by 10 to 60% of itself, and typically moves a centre by 0.1 eV, or by 0.3 for an early metal's d and 0.7 for a metal's p."}, "notes": ["Our DFT code projects the states on free atoms' orbitals, made orthogonal by Löwdin's method, and our own script averages over energy, so counts and shares are approximate.", "A shell's centre is the mean energy of the middle 80% of its filled states, over all its element's atoms, and its marks are the means around their 10% and 90% points. Its count includes its share of the bonds, so a formally empty shell has one too.", "r²SCAN puts Gd's filled 4f states about 3 eV too high, and its empty ones too low.", "Energies are from the Fermi level, and states are counted down to −12 eV, or −17 for Gd 5d, Bi 6s and Bi 6p. A shell may have gaps between its marks, so its centre is a mean and needn't be a level. Weight in a distant band can pull a mark far out, and the centre too.", "Densities of states are of both spins, and are converged to about 5%, except beside narrow peaks and in dips. Those at the Fermi level are averaged over about 0.1 eV, so beside a steep edge they take in its tail.", "The rest of the states lies in shells that aren't named, such as most elements' outer s, or in no orbital, as between the atoms. Most metals' empty p shells aren't projected on, so their neighbours' counts and shares take in part of that weight.", "The d shell of Gd is wide enough to take in part of the neighbours' states, so its weight in the filled states and at the Fermi level can be too high.", "These states are calculated without spin–orbit coupling, which would split Bi 6p and Gd 4f."], "caution": "The crystal's structure or ground state is in some doubt; see the notes after the results.", "structure": {"cell": {"a": 8.213, "b": 9.538, "c": 12.251}, "sites": [["Gd", "4c", 0.029, 0.25, 0.0101], ["Gd", "4c", 0.1811, 0.25, 0.2702], ["Gd", "4c", 0.3609, 0.25, 0.7948], ["Gd", "8d", 0.1968, 0.0596, 0.5591], ["Bi", "4c", 0.4163, 0.25, 0.0471], ["Bi", "8d", 0.0728, 0.0055, 0.8268]], "relaxed_in": "r²SCAN+rVV10", "starting_structure": "a calculated one from the Open Quantum Materials Database"}, "values": {"filled_shells": {"Gd 5d": {"electrons_per_atom": 2.2, "centre_eV": -1.83, "lower_mark_eV": null, "upper_mark_eV": -0.3}, "Gd 4f": {"electrons_per_atom": 7.0, "centre_eV": -5.76, "lower_mark_eV": -5.9, "upper_mark_eV": -5.6}, "Bi 6s": {"electrons_per_atom": 1.6, "centre_eV": -11.21, "lower_mark_eV": -11.6, "upper_mark_eV": -10.4}, "Bi 6p": {"electrons_per_atom": 3.7, "centre_eV": -2.79, "lower_mark_eV": -4.2, "upper_mark_eV": -1.7}}, "states_at_the_fermi_level_per_eV_per_atom": 0.32, "mean_states_per_eV_per_atom_in_ranges_from_the_fermi_level": {"−1.5 to 0 eV": 0.52, "−0.3 to 0 eV": 0.64, "0 to 0.3 eV": 0.4, "0 to 1.5 eV": 2.55}, "shares_at_the_fermi_level_percent": {"Gd 5d": 82, "Bi 6p": 8, "Gd 4f": 3, "the rest": 7}, "states_at_the_fermi_level_per_eV_per_atom_of_its_element": {"Gd 5d": 0.43, "Gd 4f": 0.017, "Bi 6s": 0.003, "Bi 6p": 0.066}}, "ground_state": {"method": "r²SCAN+rVV10", "program": "our DFT code", "energy_above_hull_meV_per_atom": 7, "magnetic_order": "antiferromagnetic", "kind_of_order_is_decided_in_this_method": false}, "notes_on_the_results": {"notes": ["Part of Gd 5d lies far down, among the s bands, which pull its lower mark down to −6.2 eV, so that isn't given as a value.", "Within 1.5 eV of the Fermi level the density of states, per eV and atom and averaged over about 0.1 eV, is highest (10.07) at +1.40 eV. Within 1.5 eV of the Fermi level it is lowest (0.068) at −1.30 eV.", "The remaining notes are on the crystal's structure and ground state.", "Another structure of this formula, one built by analogy with a form of Tb₅Bi₃, in space group P6_3/mcm, lies 7 meV per atom below the crystal.", "The magnetic order is undecided, since the lowest states are too close to rank with confidence.", "Against the structure on which the magnetic orders were first compared, the lowest one's relaxation shifts atoms by up to 0.12 Å.", "r²SCAN+rVV10 can choose the wrong magnetic order in a metal."]}, "run_times": {"this_property": ["Our DFT code, r²SCAN+rVV10 single point with density of states (32 atoms, 60 k-points, 336-point k-mesh for the density of states, spin-polarised): 22 min on 16 vCPUs (Intel Xeon)."]}}